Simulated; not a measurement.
{"material": "amorphous HfO₂", "defect": "Te in place of Hf", "method": "These results are calculated by density functional theory, in the hybrid HSE06 unless a key names another functional. The film is modelled by 6 periodic cells, with no surface, which were chosen from 12 for a low energy and a wide gap. First the learned potential PET-MAD-S 1.6 quenched them from the melt at about 70 K/ps, with springs to keep hot anions from pairing. r²SCAN then aged each by keeping whichever of over 100 local disturbances lowered it, and r²SCAN+rVV10 relaxed it to zero stress. Plain r²SCAN then relaxed its atoms once more. Each site is a random Hf atom of a cell. The film only relaxes about the defect, and isn't melted or annealed with it, so an impurity that was there during growth may be bonded otherwise. Our plane-wave PAW DFT code relaxed each charge at fixed volume and spin, first in r²SCAN (500 eV) from distorted starts and from the neighbouring charges' structures, and then in HSE06 (450 eV) from the best of those, at Γ. Spin–orbit coupling and zero-point motion are left out. Charged cells have Kumagai and Oba's correction, and vertical levels that of Gake et al., both in our own code, with the film's dielectric constants from perturbation theory in r²SCAN, at Γ in one to three of its cells.", "known_error": "In our tests, mostly on vacancies, H and main-group guests in oxides and nitrides, a site's thermodynamic level in HSE06 moved by 0.05 eV in VASP at the same structures (root mean square), by 0.2 in a cell four times as large, and by 0.2 with 60% more starts, which moved a mean of six sites by 0.1. Most hardly moved, and a few by 1 eV or more. Those starts moved HSE06's vertical levels by 0.4 eV, and formation energies in both HSE06 and r²SCAN by 0.2, apart from two sites in Si₃N₄. Where we compared them, HSE06's gaps of such cells lay from about 1.5 eV under measured ones (SiO₂ and AlN) to about 1 over (Nb₂O₅), so whether a level near an edge is in a real film's gap isn't settled.", "check_against_measurements": "In HSE06, eleven vertical levels in amorphous oxides were 0.9 eV from measured absorption, photoemission and detrapping energies (root mean square), which misses our bar of 0.6, though an absorption also has the attraction that these leave out. The error in a change was 1.2 eV, against 2.1 for predicting none. HSE06's thermodynamic levels in two silicate glasses failed against redox potentials in melts: under 80% of pairs were in order, and changes were worse than predicting none. A melt compensates each charge and these cells don't, and the errors follow the defect's charge, by about 1 eV for each unit.", "definitions": "A level is the Fermi level at which two relaxed charges are equal in energy, whatever barrier lies between them. A vertical level keeps the atoms of its first charge, and has no attraction between electron and hole. Each method's edges are its own highest filled and lowest empty levels of the same cell with nothing added. They can be tail states, and they and the film's own traps can lie on the miscoordinated atoms that a fast quench leaves. U is the level at which a charge gains an electron less that at which it loses one. It is given only at sites where every carrier is on or beside the defect, and the spin on the Te changes in both steps with no bond between anions made or broken, so its mean needn't be the difference of the mean levels. A carrier counts as spread if under about half of it lies in a sphere of 15 atoms' volume. So small a cell can't hold a shallow, hydrogen-like state. A state with no unpaired electron is spin-restricted. Each method has its own state of each charge, which is the lowest that it found, except that one with a spread carrier has to be 0.7 eV lower to count, and one with a carrier trapped elsewhere 0.5 eV. Charges that weren't tried can be lower, as the film itself can trap further carriers. A bond is any contact within 0.45 Å of the covalent radii's sum that no third atom bridges at over 80°. Formation energies have the Fermi level at the method's own valence edge, and exchange atoms with trigonal Te and hcp Hf. They leave out what the glass itself gained, where undoing the defect shows a gain. If the Te held all the change, its formal valence would be the charge plus 4. An atom's spin or share is that in its Voronoi cell.", "charges_tried": ["+2", "+1", "0", "−1"], "site": "4 of 6", "place_angstrom": [9.82, 0.9, 3.98], "bonds_of_the_Hf_that_was_there_in_r2scan": "O at 2.04, O at 2.04, O at 2.06, O at 2.06, O at 2.07, O at 2.17 Å", "the_host_cells_atoms_by_number_of_bonds_in_r2scan": {"Hf": {"5": 1, "6": 12, "7": 23}, "O": {"2": 1, "3": 48, "4": 23}}, "structure_before_relaxing_made_from_the_r2scan_host": {"lattice_angstrom": [[10.731, 0.354, -0.204], [0.352, 11.184, -0.263], [-0.196, -0.263, 11.079]], "positions_angstrom": {"Hf1": [8.15, 4.39, 10.36], "Hf2": [6.52, 8.17, 0.96], "Hf3": [5.05, 9.75, 4.28], "Hf4": [5.68, 4.62, 1.51], "Hf5": [9.13, 2.59, 6.93], "Hf6": [9.93, 0.0, 9.22], "Hf7": [9.76, 9.43, 1.29], "Hf8": [4.0, 7.22, 2.78], "Hf9": [4.37, 0.43, 7.4], "Hf10": [1.1, 4.89, 3.71], "Hf11": [6.21, 9.71, 9.57], "Hf12": [2.88, 9.16, 7.96], "Hf13": [6.88, 1.65, 9.15], "Hf14": [8.8, 4.62, 2.67], "Hf15": [0.75, 5.02, 8.54], "Hf16": [2.84, 2.95, 1.49], "Hf17": [4.22, 3.53, 9.6], "Hf18": [8.93, 1.56, 1.19], "Hf19": [5.09, 0.73, 1.25], "Hf20": [7.72, 10.66, 6.11], "Hf21": [0.79, 6.07, 0.69], "Hf22": [3.02, 6.62, 5.92], "Hf23": [1.5, 8.84, 3.81], "Hf24": [3.48, 6.77, 10.52], "Hf25": [1.32, 0.41, 6.57], "Hf26": [8.81, 7.66, 9.38], "Hf27": [3.44, 3.35, 5.3], "Hf28": [8.58, 8.11, 4.08], "Hf29": [6.67, 1.88, 3.67], "Hf30": [6.2, 4.93, 4.94], "Hf31": [9.03, 5.56, 6.01], "Hf32": [1.25, 0.03, 1.23], "Hf33": [10.7, 8.42, 6.75], "Hf34": [1.67, 1.64, 9.66], "Hf35": [5.88, 6.75, 8.15], "O36": [5.63, 9.95, 0.49], "O37": [5.1, 6.67, 1.01], "O38": [7.47, 6.11, 9.5], "O39": [10.81, 1.42, 2.28], "O40": [2.19, 3.48, 8.79], "O41": [7.95, 0.95, 5.09], "O42": [9.07, 11.05, 2.36], "O43": [10.54, 1.93, 5.62], "O44": [8.76, 2.49, 3.21], "O45": [7.03, 6.04, 6.59], "O46": [2.13, 6.72, 3.82], "O47": [0.91, 9.97, 7.49], "O48": [4.83, 2.74, 2.04], "O49": [7.5, 5.55, 1.09], "O50": [7.88, 6.13, 4.14], "O51": [3.53, 10.28, 5.97], "O52": [2.49, 0.38, 8.3], "O53": [5.38, 7.78, 9.98], "O54": [5.5, 0.1, 5.78], "O55": [1.67, 4.58, 1.75], "O56": [1.22, 2.21, 0.44], "O57": [6.34, -0.13, 8.14], "O58": [2.55, 7.16, 1.2], "O59": [5.06, 2.26, 8.2], "O60": [8.18, 8.28, 2.1], "O61": [4.12, 7.58, 7.42], "O62": [6.98, 1.55, 1.65], "O63": [10.22, 4.3, 7.11], "O64": [2.44, 3.2, 3.6], "O65": [2.91, 1.73, 6.24], "O66": [9.73, 9.28, 8.5], "O67": [1.78, 5.71, 10.11], "O68": [10.23, 11.03, 0.0], "O69": [3.05, 0.75, 1.72], "O70": [9.72, 6.76, 7.74], "O71": [7.91, 3.78, 5.74], "O72": [10.1, 5.19, 10.02], "O73": [3.5, 1.85, 10.62], "O74": [8.49, 0.78, 7.7], "O75": [9.36, 9.54, 5.64], "O76": [4.84, 5.41, 3.28], "O77": [4.58, 10.01, 8.48], "O78": [1.73, 8.3, 5.84], "O79": [1.09, 10.66, 4.57], "O80": [3.34, 9.27, 3.18], "O81": [6.86, 3.97, 3.11], "O82": [3.91, 4.5, 0.41], "O83": [5.89, 0.49, 10.49], "O84": [5.64, 8.46, 2.71], "O85": [1.08, 9.51, 1.84], "O86": [5.39, 2.95, 4.89], "O87": [10.1, 4.61, 4.29], "O88": [6.19, 3.38, 10.49], "O89": [7.15, 8.39, 8.21], "O90": [10.33, 7.99, -0.09], "O91": [2.65, 8.36, 9.71], "O92": [4.42, 7.64, 4.81], "O93": [6.98, 9.12, 4.89], "O94": [10.78, 1.75, 8.21], "O95": [1.06, -0.29, 10.27], "O96": [4.49, 5.06, 6.08], "O97": [8.91, 12.51, 9.95], "O98": [8.02, 9.16, -0.31], "O99": [4.52, 5.47, 9.13], "O100": [-0.42, 8.39, 3.39], "O101": [1.52, 6.6, 7.56], "O102": [5.43, 0.21, 3.24], "O103": [2.0, 4.79, 5.6], "O104": [8.94, 3.34, 11.97], "O105": [10.29, 6.02, 2.15], "O106": [8.04, 3.32, 8.59], "O107": [10.03, 7.14, 5.25], "Te108": [9.82, 0.9, 3.98]}}, "gap_in_hse06_ev": 5.55, "gap_in_r2scan_ev": 4.42, "levels": [{"charges": "+2/+1", "above_valence_edge_in_hse06_ev": 2.45, "below_conduction_edge_in_hse06_ev": 3.11, "above_valence_edge_in_r2scan_ev": 1.59}, {"charges": "+1/0", "above_valence_edge_in_hse06_ev": 1.67, "below_conduction_edge_in_hse06_ev": 3.88, "above_valence_edge_in_r2scan_ev": 0.98}, {"charges": "0/−1", "above_valence_edge_in_hse06_ev": 4.53, "below_conduction_edge_in_hse06_ev": 1.02, "above_valence_edge_in_r2scan_ev": 3.69}, {"charges": "+2/0", "above_valence_edge_in_hse06_ev": 2.06, "below_conduction_edge_in_hse06_ev": 3.49, "above_valence_edge_in_r2scan_ev": 1.28}], "vertical_levels": [{"from_charge": "+2", "to_charge": "+1", "above_valence_edge_in_hse06_ev": 4.21, "below_conduction_edge_in_hse06_ev": 1.34}, {"from_charge": "+1", "to_charge": "+2", "above_valence_edge_in_hse06_ev": 0.67, "below_conduction_edge_in_hse06_ev": 4.88}, {"from_charge": "+1", "to_charge": "0", "above_valence_edge_in_hse06_ev": 3.04, "below_conduction_edge_in_hse06_ev": 2.51}, {"from_charge": "0", "to_charge": "+1", "above_valence_edge_in_hse06_ev": 0.46, "below_conduction_edge_in_hse06_ev": 5.09}, {"from_charge": "−1", "to_charge": "0", "above_valence_edge_in_hse06_ev": 2.11, "below_conduction_edge_in_hse06_ev": 3.44}], "u_by_charge_in_hse06_ev": {"+1": -0.77, "0": 2.85}, "states_in_hse06": [{"charge": "+2", "unpaired_electrons": 0, "lowest_of_the_charges_tried_at_fermi_levels": "below 2.06 eV", "formation_energy_in_r2scan_ev": 5.85, "correction_included_in_hse06_ev": 0.19, "bonds_of_the_added_Te": "O at 1.88, O at 1.90, O at 1.90, O at 1.92, O at 1.93, O at 2.01 Å", "unpaired_electrons_tried_in_either_method": [0], "starts": {"HSE06": 1, "r²SCAN": 10}, "largest_force_ev_per_angstrom": 0.03, "relaxed_positions_of_atoms_that_moved_over_0.15_angstrom": {"O39": [10.85, 1.47, 2.46], "O41": [8.08, 0.86, 5.04], "O42": [9.22, 11.08, 2.51], "O43": [10.51, 1.97, 5.46], "O51": [3.42, 10.38, 5.94], "O79": [0.73, 10.62, 4.6]}}, {"charge": "+1", "unpaired_electrons": 1, "carriers": "on or beside the defect", "formation_energy_in_r2scan_ev": 7.43, "correction_included_in_hse06_ev": 0.01, "bonds_of_the_added_Te": "O at 1.94, O at 1.95, O at 1.98, O at 2.01, O at 2.10, O at 2.27 Å", "atoms_with_most_spin": [{"atom": "Te108", "spin": 0.27}, {"atom": "O42", "spin": 0.19, "from_the_added_atom_angstrom": 2.0, "bonds": "Te at 2.01, Hf at 2.11, Hf at 2.22 Å"}, {"atom": "O79", "spin": 0.18, "from_the_added_atom_angstrom": 2.1, "bonds": "Hf at 2.04, Hf at 2.09, Te at 2.10 Å"}, {"atom": "O41", "spin": 0.11, "from_the_added_atom_angstrom": 2.3, "bonds": "Hf at 2.03, Hf at 2.12, Te at 2.27, Hf at 2.71 Å"}], "unpaired_electrons_tried_in_either_method": [1], "starts": {"HSE06": 1, "r²SCAN": 9}, "largest_force_ev_per_angstrom": 0.048}, {"charge": "0", "unpaired_electrons": 0, "carriers": "on or beside the defect", "lowest_of_the_charges_tried_at_fermi_levels": "above 2.06 eV and below 4.53 eV", "formation_energy_in_r2scan_ev": 8.42, "bonds_of_the_added_Te": "O at 1.96, O at 1.97, O at 2.02, O at 2.19, O at 2.22 Å", "unpaired_electrons_tried_in_either_method": [0, 2], "starts": {"HSE06": 1, "r²SCAN": 22}, "largest_force_ev_per_angstrom": 0.004, "relaxed_positions_of_atoms_that_moved_over_0.15_angstrom": {"O41": [7.77, 1.14, 5.34], "O42": [8.93, 11.05, 2.13], "O44": [8.78, 2.33, 3.31], "O79": [1.37, 10.74, 4.5], "O100": [-0.45, 8.58, 3.45]}}, {"charge": "−1", "unpaired_electrons": 1, "carriers": "on or beside the defect", "lowest_of_the_charges_tried_at_fermi_levels": "above 4.53 eV", "formation_energy_in_r2scan_ev": 12.11, "correction_included_in_hse06_ev": 0.16, "bonds_of_the_added_Te": "O at 1.96, O at 2.03, O at 2.18, O at 2.25 Å", "atoms_with_most_spin": [{"atom": "Te108", "spin": 0.58}, {"atom": "O43", "spin": 0.11, "from_the_added_atom_angstrom": 2.2, "bonds": "Hf at 1.99, Hf at 2.02, Te at 2.25 Å"}], "other_minima": [{"uncorrected_energy_over_this_in_hse06_ev": 0.24, "unpaired_electrons": 1}], "unpaired_electrons_tried_in_either_method": [1], "starts": {"HSE06": 2, "r²SCAN": 19}, "largest_force_ev_per_angstrom": 0.04, "relaxed_positions_of_atoms_that_moved_over_0.15_angstrom": {"Hf12": [2.85, 9.18, 8.23], "Hf25": [1.55, 0.17, 6.4], "Hf32": [1.31, -0.03, 1.09], "O39": [10.8, 1.38, 2.12], "O41": [7.86, 1.18, 5.33], "O42": [8.88, 11.03, 2.06], "O43": [10.69, 1.71, 6.06], "O51": [3.66, 10.14, 6.06], "O52": [2.47, 0.52, 8.2], "O62": [6.92, 1.71, 1.68], "O65": [3.04, 1.63, 6.09], "O77": [4.49, 10.13, 8.68], "O78": [1.65, 8.31, 5.7], "O79": [1.5, 10.77, 4.28], "O91": [2.65, 8.31, 9.92], "O94": [10.5, 1.94, 8.63], "O95": [1.18, -0.37, 10.14], "O97": [8.77, 12.38, 10.0], "O100": [-0.44, 8.54, 3.41], "Te108": [10.14, 1.2, 3.95]}}]}